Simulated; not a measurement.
{"formula": "Li2CrCl4", "space_group": "C2/m", "property": "Bader charges", "method": {"name": "r²SCAN+U (U = 1 eV on Cr), with Bader's analysis of the density", "program": "our DFT code", "known_error": "In our tests on over 100 crystals, our DFT code's and VASP's mean charges of an element differed by 0.01 e in the median, and by about 0.3 e at most, in perchlorates, where our DFT code's match a calculation with all the electrons."}, "notes": ["A Bader charge is not an oxidation state: in a salt it's usually smaller, and in an alloy it also counts how the atoms share the space.", "Our own script averages the atoms' charges, and gives any maximum of the density on a bond between two like atoms of a non-metal or metalloid to those atoms.", "The remaining notes are on the crystal's structure and ground state.", "In our tests on five chlorides and bromides, the gap in r²SCAN with a U was up to 1.5 eV too narrow.", "r²SCAN+U can choose the wrong magnetic order, or give one to a crystal that really has none."], "structure": {"cell": {"a": 7.393, "b": 10.086, "c": 3.727, "beta": 93.33}, "sites": [["Li", "4e", 0.25, 0.25, 0], ["Cr", "2c", 0, 0, 0.5], ["Cl", "4h", 0, 0.2396, 0.5], ["Cl", "4i", 0.2427, 0, 0.9558]], "relaxed_in": "r²SCAN+U (U = 1 eV on Cr)", "starting_structure": "a calculated one from the Materials Project"}, "values": {"mean_charges_e": {"Li": 0.92, "Cr": 1.37, "Cl": -0.8}, "mean_basin_volumes_Å3": {"Li": 3.8, "Cr": 11.4, "Cl": 29.8}}, "ground_state": {"method": "r²SCAN+U", "program": "our DFT code", "energy_above_hull_meV_per_atom": 7, "magnetic_order": "antiferromagnetic"}, "notes_on_the_results": {"notes": ["The remaining notes are on the crystal's structure and ground state.", "The crystal lies 7 meV per atom above another structure of this formula, one from the Materials Project in space group C2/c."]}, "run_times": {"this_property": ["Our DFT code, r²SCAN+U single point with Bader charges (14 atoms, 144 k-points, spin-polarised): 15 s on 16 vCPUs (AMD EPYC)."]}}